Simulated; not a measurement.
{"formula": "RuAsO4", "space_group": "I4_1md", "property": "phonon spectrum", "method": {"name": "harmonic phonons by finite displacements in r²SCAN", "program": "The DFT code for the forces and phonopy 4.13 for the dynamical matrices, with our own scripts for the force constants, their interpolation and the sums", "known_error": "In our tests on crystals that r²SCAN makes magnetic metals, the highest optical frequency at Γ, without any longitudinal shift, was typically 4% from the measured one and at worst 19% (12 crystals), but it gave a stable ferromagnet (hcp Co) a large imaginary mode in two programs. Those tests had phonopy's usual interpolation, and not this one, which hasn't been tested against measurement. It's least sure for the softest sound waves, which it can make too stiff or too soft, and so for the displacements, above all in layers, chains or molecules."}, "notes": ["The force constants are from frozen waves at 4 distinct wavevectors, on a superlattice that is at least 10 Å across.", "The electrons are smeared by 0.15 eV, which weakens any anomaly that comes from the Fermi surface.", "The sums over the modes are given whether or not the crystal survives to each temperature, and leave out anharmonicity, thermal expansion, the electrons' part and the spins' part.", "The k-points can move a metal's low modes far: in our tests a denser mesh raised one by half in one metal, and made a large imaginary one real in another.", "The spectrum is that of this magnetic state, and weak moments that the real metal lacks could hide an instability.", "An instability that the Fermi surface causes between the calculated wavevectors could be missed, as could a weak one to a uniform strain.", "The Debye temperature is that of a Debye spectrum with the same mean frequency, and can lie far from the usual one, which rests on the sound waves.", "Wavevectors q are in the reciprocal axes of the conventional cell.", "The remaining notes are on the crystal's structure and ground state.", "Without a U, r²SCAN can turn an insulating oxide or halide with moments into a metal.", "r²SCAN can give a metal moments that are too large, or that the real one lacks, and can choose the wrong order."], "caution": "Some of these results are doubtful; see the notes after them.", "structure": {"cell": {"a": 6.345, "c": 6.021}, "sites": [["Ru", "4a", 0, 0, 0], ["As", "4a", 0, 0, 0.4878], ["O", "8b", 0, 0.1921, 0.7235], ["O", "8b", 0, 0.191, 0.2558]], "relaxed_in": "r²SCAN", "starting_structure": "a calculated one from the Alexandria database"}, "values": {"has_imaginary_modes": false, "highest_frequency_cm-1": 810, "optical_frequencies_at_gamma_cm-1": [130, 164, 164, 218, 218, 218, 270, 270, 291, 315, 315, 323, 334, 334, 366, 386, 406, 445, 464, 464, 495, 510, 510, 531, 537, 556, 556, 652, 654, 684, 684, 800, 810], "frequencies_at_zone_boundary_cm-1": {"q = (0, 0, 1)": [112, 112, 160, 160, 172, 172, 233, 233, 264, 264, 264, 264, 301, 301, 344, 344, 352, 352, 371, 371, 483, 483, 486, 486, 501, 501, 532, 532, 544, 544, 651, 651, 687, 687, 802, 802], "q = (1/2, 0, 1/2)": [120, 136, 148, 176, 207, 215, 230, 236, 238, 264, 283, 284, 293, 302, 311, 326, 333, 347, 361, 388, 452, 452, 482, 498, 523, 529, 541, 552, 560, 587, 632, 637, 672, 728, 764, 805], "q = (1/2, 1/2, 0)": [148, 148, 164, 164, 183, 183, 223, 223, 237, 237, 269, 269, 298, 298, 334, 334, 380, 380, 395, 395, 469, 469, 488, 488, 500, 500, 544, 544, 568, 568, 646, 646, 734, 734, 763, 763]}, "dispersion_cm-1": {"(ζ, 0, 0)": {"ζ = 0": [0, 0, 0, 130, 164, 164, 218, 218, 218, 270, 270, 291, 315, 315, 323, 334, 334, 366, 386, 406, 445, 464, 464, 495, 510, 510, 531, 537, 556, 556, 652, 654, 684, 684, 800, 810], "ζ = 1/2*": [72, 109, 161, 174, 191, 198, 198, 221, 228, 247, 274, 289, 291, 302, 331, 348, 358, 377, 382, 393, 460, 477, 478, 488, 509, 512, 528, 540, 548, 567, 644, 653, 685, 733, 762, 805], "ζ = 1": [112, 112, 160, 160, 172, 172, 233, 233, 264, 264, 264, 264, 301, 301, 344, 344, 352, 352, 371, 371, 483, 483, 486, 486, 501, 501, 532, 532, 544, 544, 651, 651, 687, 687, 802, 802]}, "(ζ, ζ, 0)": {"ζ = 0": [0, 0, 0, 130, 164, 164, 218, 218, 218, 270, 270, 291, 315, 315, 323, 334, 334, 366, 386, 406, 445, 464, 464, 495, 510, 510, 531, 537, 556, 556, 652, 654, 684, 684, 800, 810], "ζ = 1/4*": [81, 106, 114, 166, 168, 191, 195, 215, 227, 270, 278, 284, 305, 306, 319, 335, 355, 383, 392, 394, 455, 471, 477, 487, 498, 515, 546, 546, 552, 557, 649, 650, 699, 705, 784, 797], "ζ = 1/2": [148, 148, 164, 164, 183, 183, 223, 223, 237, 237, 269, 269, 298, 298, 334, 334, 380, 380, 395, 395, 469, 469, 488, 488, 500, 500, 544, 544, 568, 568, 646, 646, 734, 734, 763, 763]}, "(0, 0, ζ)": {"ζ = 0": [0, 0, 0, 130, 164, 164, 218, 218, 218, 270, 270, 291, 315, 315, 323, 334, 334, 366, 386, 406, 445, 464, 464, 495, 510, 510, 531, 537, 556, 556, 652, 654, 684, 684, 800, 810], "ζ = 1/2*": [118, 118, 153, 153, 217, 217, 219, 234, 261, 261, 272, 281, 288, 300, 300, 310, 318, 359, 359, 398, 450, 450, 485, 489, 525, 525, 555, 555, 556, 566, 637, 638, 676, 676, 802, 807], "ζ = 1": [112, 112, 160, 160, 172, 172, 233, 233, 264, 264, 264, 264, 301, 301, 344, 344, 352, 352, 371, 371, 483, 483, 486, 486, 501, 501, 532, 532, 544, 544, 651, 651, 687, 687, 802, 802]}}, "density_of_states": {"bin_width_cm-1": 50, "percent_of_modes": [0, 1, 5, 9, 11, 12, 9, 9, 1, 11, 11, 5, 5, 3, 3, 4, 2]}, "mean_frequency_cm-1": 405, "mean_frequency_by_element_cm-1": {"Ru": 273, "As": 258, "O": 475}, "debye_temperature_of_the_mean_frequency_K": 777, "widest_gap_cm-1": 44, "branch_groups": [{"branches": 20, "range_cm-1": [0, 406], "kinetic_energy_percent": {"O": 46, "As": 27, "Ru": 27}}, {"branches": 10, "range_cm-1": [445, 587], "kinetic_energy_percent": {"O": 90}}, {"branches": 2, "range_cm-1": [631, 654], "kinetic_energy_percent": {"O": 99}}, {"branches": 2, "range_cm-1": [672, 735], "kinetic_energy_percent": {"O": 92}}, {"branches": 2, "range_cm-1": [761, 810], "kinetic_energy_percent": {"O": 98}}], "zero_point_energy_meV_per_atom": 75.3, "vibrational_free_energy_meV_per_atom": {"50 K": 75, "100 K": 75, "200 K": 69, "298 K": 56, "600 K": -17, "1000 K": -167}, "vibrational_entropy_J_per_K_mol_atoms": {"50 K": 0.4, "100 K": 2.6, "200 K": 9.1, "298 K": 15.4, "600 K": 29.9, "1000 K": 41.9}, "isochoric_heat_capacity_J_per_K_mol_atoms": {"50 K": 1.3, "100 K": 5.6, "200 K": 13.5, "298 K": 18.0, "600 K": 22.8, "1000 K": 24.1}, "isochoric_specific_heat_at_298_K_J_per_g_K": 0.451, "mean_on_site_force_constant_N_per_m": {"Ru": 549, "As": 353, "O": 241}, "rms_displacement_along_one_axis_at_298_K_Å": {"Ru": 0.046, "As": 0.055, "O": 0.069}, "rms_displacement_along_one_axis_at_0_K_Å": {"Ru": 0.028, "As": 0.033, "O": 0.052}, "rms_displacement_by_axis_at_298_K_Å": {"Ru": {"c": 0.042, "perpendicular to c": 0.048}, "As": {"c": 0.046, "perpendicular to c": 0.059}, "O": {"c": 0.059, "perpendicular to c": 0.073}}}, "ground_state": {"method": "r²SCAN", "program": "dft", "energy_above_hull_meV_per_atom": 40, "magnetic_order": "antiferromagnetic"}, "notes_on_the_results": {"notes": ["For the interpolation, each force constant is shared among its pair's periodic images, with weights that fall as the seventh power of their distance, and the shares are then adjusted to meet Born and Huang's conditions of rotational invariance and zero stress. That leaves the modes at the superlattice's own wavevectors as they were calculated.", "The zone's boundary is listed only where a wave doubles the cell. The softest mode there has 59% of its kinetic energy on As, 31% on Ru and 11% on O, and moves the atoms mostly perpendicular to c. As moves furthest.", "It's calculated as a metal, without LO–TO splitting, so if the real crystal has a gap, the top of each band of modes may be too low.", "The forces are those of its calculated antiferromagnetic order at 0 K.", "The dispersion's lines are in the reciprocal axes of the conventional cell, and run from Γ up to the wave that doubles the primitive cell. A point with * is interpolated, which is least sure for the lowest branches, and can make a real mode imaginary, or an imaginary one real.", "The remaining notes are on the crystal's structure and ground state.", "The ground state leaves out spin–orbit coupling, which is strong on Ru, and can change or remove the moments, and with them the order and any gap."]}, "run_times": {"this_property": ["r²SCAN single point, 50 runs (spin-polarised): from 20 s (12 atoms, 8×8×8 k-mesh) to 86 s (24 atoms, 256 k-points) on 16 vCPUs, summing to 45 min.", "phonopy, phonon spectrum and thermal properties from given force constants (12 atoms): 2 s on 4 vCPUs (AMD EPYC).", "phonopy, phonon spectrum and thermal properties from given force constants (12 atoms): 1 s on 1 vCPU (Intel Xeon).", "phonopy, phonon density of states from given force constants (12 atoms): 1 s on 1 vCPU (Intel Xeon).", "phonopy, phonon dispersion from given force constants (12 atoms): 1 s on 1 vCPU (Intel Xeon).", "Together these used 12 vCPU-hours."]}}